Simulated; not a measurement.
{"formula": "Ni12Pt3Cu", "space_group": "P4/mmm", "property": "magnetic ground state among collinear orders", "method": {"name": "r²SCAN", "program": "dft", "known_error": "On metals of V to Ni other than oxides and halides in our tests, it told rightly whether a magnet has a net moment or is an antiferromagnet in 82 of 96, made strong magnets' net moments 14% too large on average, and gave moments to 13 of 22 that have no magnetic order. Its competing phases and elements may have used any of our builds. Put on one zero, their energies agreed within 0.13 meV per atom in nine of ten, but about one magnetic run in fifty ended in another state."}, "notes": ["The moments are spins alone, and a site's is that within a sphere whose radius is about 0.4 of its atom's shortest bond.", "A label such as Ni1 counts that element's sites, in the structure's order.", "The values with spin–orbit coupling rest on a further run, with no atom moved and the spins started along c. All the others leave it out.", "Moments that are too large can reverse the polarisation's sign, as they do in iron.", "In our tests r²SCAN made most magnetic metals' net moments too large, a few by over half. A weak moment can be several times too large, and even a large one may not be real."], "caution": "Some of these results are doubtful; see the notes after them.", "structure": {"cell": {"a": 3.605, "c": 14.273}, "sites": [["Ni", "1a", 0, 0, 0], ["Ni", "1b", 0, 0, 0.5], ["Ni", "2g", 0, 0, 0.2547], ["Ni", "4i", 0, 0.5, 0.1279], ["Ni", "4i", 0, 0.5, 0.3817], ["Pt", "1c", 0.5, 0.5, 0], ["Pt", "2h", 0.5, 0.5, 0.2552], ["Cu", "1d", 0.5, 0.5, 0.5]], "relaxed_in": "r²SCAN", "starting_structure": "a calculated one from the Alexandria database"}, "values": {"magnetic_order": "ferromagnetic", "kind_of_order_is_decided_in_this_method": true, "net_moment_μB_per_formula_unit": 10.2, "magnetisation_T": 0.64, "site_moments_μB": {"Ni1": 0.92, "Ni2": 0.7, "Ni3": 0.84, "Ni4": 0.9, "Ni5": 0.77, "Pt1": 0.33, "Pt2": 0.38}, "spin_polarisation_at_fermi_level_percent": -75, "with_spin_orbit": {"sizes_of_spin_moments_μB": {"Ni": {"from": 0.74, "to": 0.93}, "Pt": 0.38}, "net_spin_moment_μB_per_formula_unit": 10.67}, "without_it_on_the_same_k_points": {"sizes_of_spin_moments_μB": {"Ni": {"from": 0.75, "to": 0.95}, "Pt": 0.39}, "net_spin_moment_μB_per_formula_unit": 10.86}, "list_of_orders": [{"order": "parallel spins", "energy_meV_per_magnetic_atom": 0}, {"order": "spins opposed in half of the Ni2–Ni5 pairs at 2.47 Å, none of the Ni5–Pt2 pairs at 2.55 Å and none of the Ni3–Ni4 pairs at 2.55 Å", "energy_meV_per_magnetic_atom": 19.9}, {"order": "spins opposed in none of the Ni2–Ni5 pairs at 2.47 Å, all of the Ni5–Pt2 pairs at 2.55 Å and none of the Ni3–Ni4 pairs at 2.55 Å", "energy_meV_per_magnetic_atom": 43}]}, "ground_state": {"method": "r²SCAN", "program": "dft", "energy_above_hull_meV_per_atom": 20}, "notes_on_the_results": {"notes": ["By their coarse meshes of k-points, the list's energies can be several meV off.", "The polarisation is averaged over about 0.1 eV, and is negative since it favours the minority spin.", "This is the lowest state found from 50 collinear starts. The list's distances and energies, per Ni, are from rougher runs with fewer k-points, on the structure relaxed from parallel spins. With the two compared states relaxed and with the full k-points, the best other state lies 14.5 meV per Ni higher. The list leaves out further states, from +67 up."]}}